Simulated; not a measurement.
{"material": "Li on InP(001)", "family": "semiconductors under one contact", "design": {"semiconductor": "InP", "face": "(001)", "contact": "Li"}, "name": "Li on InP(001)", "semiconductor": "InP", "semiconductor_face": "(001)", "contact": "Li", "contact_structure": "bcc", "contact_space_group": "Im-3m", "spin": "none, so any magnetic order is left out", "terminating_element": null, "segregated_element": null, "method": "Periodic cells of alternating semiconductor and contact, each with two interfaces and its own orientation of the contact, which takes the strain. The learned potential PET-MAD chose each cell's endings and arrangement. Our DFT code then relaxed all but the semiconductor's middle in r²SCAN (PAW, 480 eV). A barrier joins r²SCAN's Fermi level to the bulk's HSE06 band edges through the electrostatic potential in that middle, with spin–orbit coupling in the valence edge. It and the interface energy are means of the cell's two interfaces. The interface energy is against the bulk semiconductor and the strained contact, whose strain energy is the learned potential's, at the chemical potentials given, and against the pure element for any added atoms. A relaxation has settled once its forces are under 0.12 eV/Å and the next step promises under 0.03 eV, or once they are under 0.35 eV/Å and two steps have gained under 0.03 eV.", "check_against_measurements": {"summary": "The calculated electron barriers were compared with 84 published values, for cleanly laid metals and a few silicides on 16 semiconductors, and their difference between two semiconductors under one contact was 0.42 eV off (root mean square), or 0.38 eV without two partly finished cases. Diamond, SiC, GaN and ZnO were then set aside, as their barriers had been 0.6 to 1.2 eV off in separate checks of changing the contact, and on the other eleven it was 0.30 eV off, against 0.58 eV for predicting none, with barriers that were 0.16 eV too low on average, and nearly 0.4 eV on ZnS, ZnTe and CdTe. The difference between two contacts on one III–V crystal was worse than predicting none, and so was that between two nitrides or other such compounds on Si or Ge. On Ge, counting a later comparison, six of the seven contacts that were calculated under 0.35 eV measure 0.49 to 0.60. The ordered alloys, InAs, GaSb, AlSb, AlP, BP, BAs, BeTe, CdSe, the polar faces of CdS, compound contacts on any of these but Si and Ge, hole barriers, interface energies and the effect of changing the face are unchecked.", "properties": {"electron barrier": {"bar": "missed, with an error in a change of 0.42 eV, against a bar of 0.40 and 1.50 for predicting no change, once two partly finished cases are counted", "least_change_taken_as_resolved": "0.45 eV"}}, "failed": {"a barrier's change between two contacts on one III–V crystal": "an error in a change of 0.22 eV, against a bar of 0.40 and 0.17 for predicting no change", "a barrier's change between two nitrides or other such compounds on Si or Ge": "an error in a change of 0.36 eV, against a bar of 0.40 and 0.26 for predicting no change"}}, "notes": ["every interface is clean and at 0 K; the search lets the outer 3 to 4 Å of each crystal mix, which for a reactive metal can take up most or all of the contact, as that may be only 11 Å thick", "the search is short and can miss the lowest arrangement, and the barriers have no image lowering or band bending", "the k-mesh is shifted to leave out the zone's centre, so states at a band's very edge aren't sampled; a negative barrier means that the Fermi level lies in the band, and its size is rough", "VASP supplied the band edges' small steps from the k-mesh to the true extrema, and the spin–orbit shift"], "caution": "Some of these results are doubtful; see the notes after them.", "electron_barrier_eV": -0.49, "hole_barrier_eV": 1.82, "hse06_band_gap_eV": 1.34, "interface_energy_J_per_m2": -2.44, "values_are": "means over the cells", "cells_without_a_result": 0, "barrier_standard_error_eV": 0.13, "barrier_standard_error_is": "from the difference between a cell's two interfaces", "chemical_potentials_against_the_elements_eV": {"In": -0.38, "P": -0.38, "Li": 0.0}, "cells": [{"contact_face": "(110)", "contact_strains_percent": [4.0, -1.9], "area_angstrom2": 52.3, "formula": "In23Li30P30", "electron_barrier_eV": -0.52, "hole_barrier_eV": 1.86, "interface_energy_J_per_m2": -2.52, "rough_electron_barriers_at_the_semiconductors_upper_and_lower_faces_from_the_field_in_its_middle_eV": [-0.97, -0.07], "k_mesh": [6, 4, 1], "largest_force_eV_per_angstrom": 0.06, "relaxation_settled": true, "thickest_mixed_layer_angstrom": 4.6, "contact_atoms": 30, "contact_atoms_over_3.6_angstrom_from_the_semiconductors": 0, "structure_from_the_learned_potential": {"lattice_angstrom": [[4.174, 4.174, 0.0], [-8.349, 4.174, 0.0], [2.849, -0.119, 34.409]], "species": ["P", "Li", "Li", "Li", "Li", "Li", "P", "P", "P", "Li", "Li", "Li", "In", "Li", "In", "P", "P", "P", "In", "In", "In", "P", "P", "P", "In", "In", "In", "P", "P", "P", "In", "In", "In", "P", "P", "P", "In", "In", "In", "P", "P", "P", "In", "In", "In", "P", "P", "P", "In", "In", "In", "P", "P", "P", "In", "In", "In", "Li", "Li", "Li", "P", "P", "P", "Li", "Li", "Li", "Li", "Li", "Li", "P", "P", "Li", "Li", "Li", "Li", "Li", "Li", "Li", "Li", "Li", "Li", "Li", "Li"], "cartesian_positions_angstrom": [[-2.36, 4.35, -14.952], [-0.046, 4.294, -13.444], [-4.309, 4.236, -13.186], [-2.159, 5.938, -13.08], [-8.92, 3.997, -13.187], [-2.104, 2.727, -12.957], [-0.062, 6.279, -11.935], [0.1, 2.055, -12.167], [-4.144, 6.264, -11.778], [-4.065, 4.107, -10.49], [-0.035, 4.128, -10.655], [-0.05, 0.1, -10.557], [2.048, 2.104, -10.431], [-2.113, 2.037, -10.411], [-2.053, 6.272, -10.234], [2.062, 4.213, -8.97], [-6.264, 4.229, -8.844], [-2.056, 4.083, -8.928], [-4.102, 4.185, -7.349], [4.092, 4.166, -7.372], [0.015, 4.167, -7.396], [-4.17, 6.267, -5.9], [-0.003, 2.085, -5.915], [-4.172, 2.078, -5.917], [-2.087, 2.087, -4.428], [-2.087, 6.262, -4.428], [-6.262, 6.262, -4.428], [-2.087, 4.174, -2.952], [-6.262, 4.174, -2.952], [2.087, 4.174, -2.952], [4.174, 4.174, -1.476], [0.0, 4.174, -1.476], [-4.174, 4.174, -1.476], [0.0, 2.087, 0.0], [-4.174, 2.087, 0.0], [-4.174, 6.262, 0.0], [-2.087, 6.262, 1.476], [2.087, 2.087, 1.476], [-2.087, 2.087, 1.476], [-6.262, 4.174, 2.952], [2.087, 4.174, 2.952], [-2.087, 4.174, 2.952], [0.0, 4.174, 4.428], [-4.174, 4.174, 4.428], [0.0, 0.0, 4.428], [-4.174, 2.087, 5.952], [-4.178, 6.262, 5.951], [0.0, 2.086, 5.952], [2.087, 2.088, 7.369], [-2.086, 2.082, 7.365], [-2.09, 6.265, 7.361], [-2.084, 4.175, 8.946], [2.092, 4.17, 8.957], [-6.265, 4.177, 8.954], [-4.176, 4.167, 10.471], [0.004, 4.165, 10.482], [4.176, 4.176, 10.494], [-2.084, 2.101, 10.611], [-2.086, 6.231, 10.598], [2.08, 2.084, 10.671], [-4.169, 6.251, 11.999], [-0.017, 2.091, 12.016], [-4.165, 2.086, 11.998], [1.996, 2.053, 13.576], [-2.088, 1.702, 13.336], [-2.048, 6.678, 13.276], [-4.116, 4.251, 13.758], [-0.09, 4.147, 13.809], [4.123, 3.958, 13.753], [1.995, 4.249, 15.198], [-6.193, 4.153, 15.142], [0.041, 0.931, 15.958], [-6.234, 1.861, 15.944], [-2.435, 2.352, 16.043], [2.73, 2.158, 16.098], [-4.317, 4.243, 16.828], [0.082, 4.045, 16.815], [-4.517, 5.883, 19.852], [0.489, 6.546, 18.787], [2.38, 4.113, 17.917], [-6.861, 3.72, 17.887], [-1.814, 4.755, 18.536], [-0.077, 2.002, 18.946]]}, "structure_relaxed_in_r2scan": {"lattice_angstrom": [[4.174, 4.174, 0.0], [-8.349, 4.174, 0.0], [2.76, -0.111, 34.417]], "species": ["P", "Li", "Li", "Li", "Li", "Li", "P", "P", "P", "Li", "Li", "Li", "In", "Li", "In", "P", "P", "P", "In", "In", "In", "P", "P", "P", "In", "In", "In", "P", "P", "P", "In", "In", "In", "P", "P", "P", "In", "In", "In", "P", "P", "P", "In", "In", "In", "P", "P", "P", "In", "In", "In", "P", "P", "P", "In", "In", "In", "Li", "Li", "Li", "P", "P", "P", "Li", "Li", "Li", "Li", "Li", "Li", "P", "P", "Li", "Li", "Li", "Li", "Li", "Li", "Li", "Li", "Li", "Li", "Li", "Li"], "cartesian_positions_angstrom": [[-2.331, 4.323, -14.884], [-0.041, 4.316, -13.465], [-4.296, 4.223, -13.221], [-2.146, 5.987, -13.115], [-8.834, 4.018, -13.272], [-2.114, 2.663, -12.999], [-0.069, 6.285, -11.878], [0.072, 2.06, -12.114], [-4.159, 6.271, -11.773], [-4.071, 4.118, -10.507], [-0.048, 4.131, -10.68], [-0.078, 0.1, -10.58], [2.031, 2.096, -10.449], [-2.119, 2.045, -10.399], [-2.064, 6.283, -10.238], [2.062, 4.214, -8.95], [-6.272, 4.235, -8.811], [-2.068, 4.083, -8.906], [-4.107, 4.185, -7.352], [4.087, 4.165, -7.375], [0.011, 4.168, -7.406], [-4.173, 6.268, -5.884], [-0.006, 2.088, -5.901], [-4.173, 2.078, -5.901], [-2.087, 2.087, -4.428], [-2.087, 6.262, -4.428], [-6.262, 6.262, -4.428], [-2.087, 4.174, -2.952], [-6.262, 4.174, -2.952], [2.087, 4.174, -2.952], [4.174, 4.174, -1.476], [0.0, 4.174, -1.476], [-4.174, 4.174, -1.476], [0.0, 2.087, 0.0], [-4.174, 2.087, 0.0], [-4.174, 6.262, 0.0], [-2.087, 6.262, 1.476], [2.087, 2.087, 1.476], [-2.087, 2.087, 1.476], [-6.262, 4.174, 2.952], [2.087, 4.174, 2.952], [-2.087, 4.174, 2.952], [0.0, 4.174, 4.428], [-4.174, 4.174, 4.428], [0.0, 0.0, 4.428], [-4.173, 2.087, 5.918], [-4.176, 6.263, 5.927], [0.002, 2.085, 5.929], [2.088, 2.089, 7.382], [-2.091, 2.075, 7.368], [-2.082, 6.269, 7.365], [-2.085, 4.174, 8.938], [2.087, 4.171, 8.973], [-6.256, 4.175, 8.971], [-4.162, 4.171, 10.501], [-0.008, 4.164, 10.502], [4.178, 4.175, 10.516], [-2.087, 2.094, 10.637], [-2.077, 6.24, 10.623], [2.085, 2.089, 10.717], [-4.162, 6.255, 12.027], [-0.017, 2.088, 12.03], [-4.16, 2.082, 12.013], [1.993, 2.06, 13.611], [-2.085, 1.778, 13.393], [-2.032, 6.601, 13.336], [-4.086, 4.263, 13.846], [-0.1, 4.159, 13.889], [4.142, 3.961, 13.812], [2.027, 4.236, 15.188], [-6.2, 4.167, 15.142], [0.034, 0.925, 16.032], [-6.145, 1.899, 15.968], [-2.418, 2.325, 16.077], [2.704, 2.146, 16.155], [-4.304, 4.222, 16.838], [0.096, 4.076, 16.793], [-4.522, 5.951, 19.82], [0.345, 6.439, 18.723], [2.391, 4.143, 17.982], [-6.844, 3.703, 17.874], [-1.878, 4.695, 18.482], [-0.028, 2.046, 18.844]]}}, {"contact_face": "(211)", "contact_strains_percent": [3.4, -5.1], "area_angstrom2": 87.1, "formula": "In40Li49P49", "electron_barrier_eV": -0.34, "hole_barrier_eV": 1.67, "interface_energy_J_per_m2": -2.52, "rough_electron_barriers_at_the_semiconductors_upper_and_lower_faces_from_the_field_in_its_middle_eV": [-0.25, -0.43], "depth_of_the_deepest_atom_whose_bonding_differs_from_the_bulks_angstrom": 4.5, "k_mesh": [4, 4, 1], "largest_force_eV_per_angstrom": 0.051, "relaxation_settled": true, "thickest_mixed_layer_angstrom": 5.2, "contact_atoms": 49, "contact_atoms_over_3.6_angstrom_from_the_semiconductors": 0, "structure_from_the_learned_potential": {"lattice_angstrom": [[4.174, 8.349, 0.0], [-8.349, 4.174, 0.0], [-2.084, 2.285, 33.677]], "species": ["P", "P", "P", "Li", "Li", "Li", "Li", "Li", "Li", "Li", "Li", "Li", "Li", "P", "P", "P", "P", "Li", "In", "In", "Li", "Li", "Li", "In", "In", "In", "Li", "P", "P", "P", "P", "P", "In", "In", "In", "In", "In", "P", "P", "P", "P", "P", "In", "In", "In", "In", "In", "P", "P", "P", "P", "P", "In", "In", "In", "In", "In", "P", "P", "P", "P", "P", "In", "In", "In", "In", "In", "P", "P", "P", "P", "P", "In", "In", "In", "In", "In", "P", "P", "P", "P", "P", "In", "In", "In", "In", "In", "P", "P", "P", "P", "P", "Li", "Li", "In", "In", "In", "In", "Li", "Li", "Li", "In", "Li", "P", "P", "P", "Li", "P", "Li", "Li", "Li", "Li", "Li", "Li", "Li", "Li", "Li", "P", "P", "P", "Li", "Li", "Li", "Li", "Li", "Li", "Li", "Li", "Li", "Li", "Li", "Li", "Li", "Li", "Li", "Li", "Li", "Li"], "cartesian_positions_angstrom": [[1.23, 3.942, -15.116], [-6.253, 4.272, -15.008], [-2.766, 8.679, -14.935], [-5.121, 6.593, -14.827], [-1.475, 10.535, -13.93], [1.134, 6.201, -14.079], [-1.738, 0.421, -12.624], [-0.61, 4.023, -13.373], [-4.021, 4.162, -13.483], [-0.582, 8.313, -13.321], [-6.436, 7.718, -12.752], [-6.424, 4.722, -12.604], [-3.799, 8.534, -12.685], [-3.807, 1.99, -12.143], [-0.389, 6.205, -12.119], [0.084, 2.088, -11.806], [-4.384, 6.196, -12.027], [-4.113, 12.478, -10.566], [2.329, 6.169, -11.555], [-2.236, 10.362, -11.044], [0.082, 8.214, -10.635], [0.071, 4.371, -10.538], [-4.192, 4.04, -10.64], [-2.324, 6.395, -10.472], [-1.995, 2.107, -10.253], [-6.19, 6.296, -10.121], [-4.6, 10.364, -8.978], [2.143, 8.204, -9.0], [-6.272, 4.007, -8.945], [2.124, 4.346, -8.952], [-2.114, 8.499, -9.013], [-2.11, 4.27, -8.914], [0.001, 8.341, -7.45], [-4.197, 4.09, -7.364], [-4.141, 8.234, -7.338], [0.004, 0.08, -7.303], [0.06, 4.247, -7.387], [-4.164, 2.03, -5.94], [-4.18, 6.179, -5.931], [-4.172, 10.412, -5.964], [0.008, 2.158, -5.939], [-0.006, 6.302, -5.931], [2.087, 6.262, -4.428], [-2.087, 2.087, -4.428], [-2.087, 6.262, -4.428], [-2.087, 10.436, -4.428], [-6.262, 6.262, -4.428], [2.087, 8.349, -2.952], [-2.087, 4.174, -2.952], [-2.087, 8.349, -2.952], [-6.262, 4.174, -2.952], [2.087, 4.174, -2.952], [-4.174, 8.349, -1.476], [0.0, 0.0, -1.476], [0.0, 4.174, -1.476], [0.0, 8.349, -1.476], [-4.174, 4.174, -1.476], [-4.174, 10.436, 0.0], [0.0, 2.087, 0.0], [0.0, 6.262, 0.0], [-4.174, 2.087, 0.0], [-4.174, 6.262, 0.0], [-2.087, 6.262, 1.476], [-2.087, 10.436, 1.476], [-6.262, 6.262, 1.476], [2.087, 6.262, 1.476], [-2.087, 2.087, 1.476], [-2.087, 8.349, 2.952], [-6.262, 4.174, 2.952], [2.087, 4.174, 2.952], [2.087, 8.349, 2.952], [-2.087, 4.174, 2.952], [0.0, 4.174, 4.428], [0.0, 8.349, 4.428], [-4.174, 4.174, 4.428], [-4.174, 8.349, 4.428], [0.0, 0.0, 4.428], [-0.01, 6.278, 5.97], [-4.166, 2.059, 5.927], [-4.161, 6.268, 5.898], [-4.224, 10.444, 5.905], [0.017, 2.087, 5.922], [-6.221, 6.229, 7.361], [2.09, 6.298, 7.429], [-2.063, 2.06, 7.384], [-2.128, 6.228, 7.397], [-2.117, 10.511, 7.305], [-2.191, 4.114, 8.92], [-6.227, 4.18, 8.848], [-6.259, 8.333, 8.905], [-2.298, 8.406, 8.906], [2.198, 8.365, 9.063], [0.314, 0.973, 10.074], [-2.164, 10.676, 10.324], [-0.068, 4.341, 10.255], [-0.071, 8.409, 10.178], [-4.267, 4.332, 10.544], [-4.385, 9.138, 10.506], [-2.074, 2.048, 11.128], [-5.729, 6.618, 11.16], [-2.677, 6.519, 10.706], [3.059, 7.457, 11.545], [-6.358, 3.753, 12.894], [-0.305, 10.376, 12.016], [-0.392, 6.396, 11.832], [0.325, 2.545, 12.095], [1.663, 4.965, 12.556], [-4.245, 7.807, 12.857], [-1.027, 4.237, 13.219], [0.792, 8.199, 13.089], [-1.976, 8.523, 12.182], [-3.647, 5.409, 13.013], [-0.403, 0.852, 13.604], [-6.454, 6.909, 14.032], [-3.142, 2.375, 14.259], [-1.391, 6.801, 14.039], [-4.113, 10.116, 13.603], [-2.499, 4.761, 15.106], [0.389, 8.47, 15.515], [-3.147, 11.885, 15.06], [2.579, 7.487, 15.216], [-1.526, 9.953, 14.7], [-0.305, 5.943, 16.147], [-3.846, 7.078, 15.167], [-1.05, 3.493, 16.741], [-4.997, 4.385, 15.744], [-4.707, 9.499, 16.697], [-1.484, 8.082, 17.054], [-6.268, 6.46, 17.339], [-3.034, 5.724, 17.385], [-8.513, 4.608, 17.152], [-3.694, 1.936, 17.317], [-4.272, 8.711, 19.61], [1.208, 7.316, 17.825], [-4.814, 4.013, 19.141], [-1.685, 4.02, 19.372], [-2.682, 10.985, 17.381], [2.331, 9.199, 19.66]]}, "structure_relaxed_in_r2scan": {"lattice_angstrom": [[4.174, 8.349, 0.0], [-8.349, 4.174, 0.0], [-2.52, 1.962, 33.705]], "species": ["P", "P", "P", "Li", "Li", "Li", "Li", "Li", "Li", "Li", "Li", "Li", "Li", "P", "P", "P", "P", "Li", "In", "In", "Li", "Li", "Li", "In", "In", "In", "Li", "P", "P", "P", "P", "P", "In", "In", "In", "In", "In", "P", "P", "P", "P", "P", "In", "In", "In", "In", "In", "P", "P", "P", "P", "P", "In", "In", "In", "In", "In", "P", "P", "P", "P", "P", "In", "In", "In", "In", "In", "P", "P", "P", "P", "P", "In", "In", "In", "In", "In", "P", "P", "P", "P", "P", "In", "In", "In", "In", "In", "P", "P", "P", "P", "P", "Li", "Li", "In", "In", "In", "In", "Li", "Li", "Li", "In", "Li", "P", "P", "P", "Li", "P", "Li", "Li", "Li", "Li", "Li", "Li", "Li", "Li", "Li", "P", "P", "P", "Li", "Li", "Li", "Li", "Li", "Li", "Li", "Li", "Li", "Li", "Li", "Li", "Li", "Li", "Li", "Li", "Li", "Li"], "cartesian_positions_angstrom": [[1.57, 4.115, -15.049], [-6.01, 4.331, -15.104], [-2.099, 8.372, -15.221], [-4.955, 6.511, -14.606], [-1.895, 10.453, -13.834], [1.589, 6.113, -13.53], [-1.553, 0.476, -12.701], [-0.342, 4.083, -13.261], [-4.023, 4.169, -13.424], [-0.253, 8.29, -13.506], [-5.907, 8.028, -12.522], [-6.602, 4.511, -12.597], [-2.986, 7.952, -12.889], [-3.9, 1.986, -12.128], [-0.367, 6.263, -12.108], [0.108, 2.161, -11.762], [-4.419, 6.082, -11.929], [-4.201, 12.441, -10.449], [3.956, 6.294, -12.464], [-2.269, 10.265, -10.779], [0.058, 8.252, -10.704], [0.02, 4.374, -10.548], [-4.262, 3.991, -10.623], [-2.31, 6.316, -10.471], [-2.043, 2.111, -10.314], [-6.227, 6.292, -10.1], [-6.345, 10.448, -10.516], [2.064, 8.275, -8.964], [-6.25, 4.021, -8.888], [2.041, 4.341, -8.927], [-2.071, 8.39, -8.949], [-2.133, 4.243, -8.878], [0.014, 8.355, -7.41], [-4.214, 4.187, -7.312], [-4.205, 8.401, -7.474], [-0.051, -0.022, -7.382], [0.046, 4.179, -7.357], [-4.173, 2.076, -5.897], [-4.175, 6.322, -5.929], [-4.176, 10.429, -5.908], [-0.008, 2.074, -5.915], [-0.006, 6.278, -5.905], [2.087, 6.262, -4.428], [-2.087, 2.087, -4.428], [-2.087, 6.262, -4.428], [-2.087, 10.436, -4.428], [-6.262, 6.262, -4.428], [2.087, 8.349, -2.952], [-2.087, 4.174, -2.952], [-2.087, 8.349, -2.952], [-6.262, 4.174, -2.952], [2.087, 4.174, -2.952], [-4.174, 8.349, -1.476], [0.0, 0.0, -1.476], [0.0, 4.174, -1.476], [0.0, 8.349, -1.476], [-4.174, 4.174, -1.476], [-4.174, 10.436, 0.0], [0.0, 2.087, 0.0], [0.0, 6.262, 0.0], [-4.174, 2.087, 0.0], [-4.174, 6.262, 0.0], [-2.087, 6.262, 1.476], [-2.087, 10.436, 1.476], [-6.262, 6.262, 1.476], [2.087, 6.262, 1.476], [-2.087, 2.087, 1.476], [-2.087, 8.349, 2.952], [-6.262, 4.174, 2.952], [2.087, 4.174, 2.952], [2.087, 8.349, 2.952], [-2.087, 4.174, 2.952], [0.0, 4.174, 4.428], [0.0, 8.349, 4.428], [-4.174, 4.174, 4.428], [-4.174, 8.349, 4.428], [0.0, 0.0, 4.428], [0.024, 6.276, 5.964], [-4.145, 2.065, 5.905], [-4.146, 6.274, 5.878], [-4.225, 10.44, 5.88], [0.0, 2.085, 5.899], [-6.232, 6.274, 7.336], [2.121, 6.318, 7.485], [-2.065, 2.031, 7.419], [-2.104, 6.28, 7.404], [-2.113, 10.481, 7.283], [-2.164, 4.136, 8.871], [-6.267, 4.196, 8.749], [-6.26, 8.336, 8.903], [-2.298, 8.439, 8.912], [2.27, 8.377, 9.093], [0.412, 0.935, 10.241], [-2.3, 10.742, 10.287], [-0.063, 4.41, 10.283], [-0.033, 8.377, 10.134], [-4.296, 4.34, 10.406], [-4.565, 9.123, 10.701], [-1.957, 2.043, 11.18], [-5.673, 6.592, 11.427], [-2.806, 6.615, 10.656], [3.33, 7.451, 11.738], [-6.338, 3.718, 12.694], [-0.24, 10.413, 11.872], [-0.655, 6.418, 11.795], [0.366, 2.737, 12.164], [1.448, 5.416, 12.563], [-4.01, 7.725, 12.943], [-0.731, 4.307, 13.662], [0.76, 8.111, 13.038], [-1.973, 8.632, 12.051], [-3.37, 5.333, 12.912], [-0.114, 0.921, 13.609], [-6.323, 7.422, 14.02], [-3.042, 2.4, 13.993], [-1.531, 6.935, 14.094], [-4.268, 9.914, 13.939], [-2.62, 4.62, 15.18], [0.246, 8.638, 15.439], [-3.12, 11.875, 15.028], [2.429, 7.454, 15.221], [-1.443, 10.061, 14.405], [-0.101, 6.202, 16.234], [-3.881, 6.89, 15.246], [-0.832, 3.76, 16.846], [-5.117, 4.453, 15.616], [-5.515, 9.008, 16.696], [-0.967, 8.3, 17.497], [-6.567, 6.357, 17.185], [-3.055, 5.541, 17.451], [-8.427, 4.227, 17.215], [-3.488, 2.479, 16.626], [-3.989, 8.076, 19.102], [1.394, 6.954, 18.701], [-5.354, 4.021, 19.055], [-1.82, 3.926, 19.405], [-2.751, 10.458, 16.955], [1.724, 9.693, 18.901]]}}, {"contact_face": "(100)", "contact_strains_percent": [-5.1, -5.1], "area_angstrom2": 87.1, "formula": "In40Li53P48", "electron_barrier_eV": -0.63, "hole_barrier_eV": 1.96, "interface_energy_J_per_m2": -2.44, "k_mesh": [4, 4, 1], "largest_force_eV_per_angstrom": 0.064, "relaxation_settled": true, "thickest_mixed_layer_angstrom": 5.2, "contact_atoms": 53, "contact_atoms_over_3.6_angstrom_from_the_semiconductors": 1, "structure_from_the_learned_potential": {"lattice_angstrom": [[4.174, 8.349, 0.0], [-8.349, 4.174, 0.0], [-0.194, -0.033, 34.482]], "species": ["In", "P", "Li", "Li", "Li", "Li", "Li", "Li", "Li", "Li", "Li", "P", "P", "P", "P", "P", "Li", "Li", "Li", "Li", "Li", "In", "In", "In", "In", "Li", "P", "P", "P", "P", "P", "In", "In", "In", "In", "In", "P", "P", "P", "P", "P", "In", "In", "In", "In", "In", "P", "P", "P", "P", "P", "In", "In", "In", "In", "In", "P", "P", "P", "P", "P", "In", "In", "In", "In", "In", "P", "P", "P", "P", "P", "In", "In", "In", "In", "In", "P", "P", "P", "P", "P", "In", "In", "In", "In", "In", "P", "P", "P", "P", "P", "In", "In", "Li", "In", "In", "Li", "Li", "Li", "Li", "Li", "P", "P", "P", "P", "P", "Li", "Li", "Li", "Li", "Li", "Li", "Li", "In", "Li", "P", "P", "Li", "Li", "Li", "Li", "Li", "Li", "Li", "Li", "Li", "Li", "Li", "Li", "Li", "Li", "Li", "Li", "Li", "Li", "Li", "Li", "Li", "Li", "Li", "Li"], "cartesian_positions_angstrom": [[-2.31, 8.874, -15.803], [2.153, 8.356, -14.99], [-3.972, 1.727, -15.218], [-4.264, 12.39, -13.277], [0.05, 8.362, -13.326], [2.096, 6.522, -13.243], [-4.257, 8.409, -13.464], [-3.967, 4.161, -13.361], [-0.104, 4.202, -13.443], [-2.09, 1.773, -13.25], [-2.125, 10.328, -13.281], [-4.132, 2.093, -12.024], [-4.228, 10.391, -11.961], [0.053, 2.074, -12.022], [-0.045, 6.24, -11.993], [-4.15, 6.263, -11.981], [-0.118, 8.418, -10.607], [-4.063, 12.437, -10.586], [-4.281, 4.092, -10.624], [-4.063, 8.401, -10.607], [0.003, 4.157, -10.607], [2.092, 6.277, -10.408], [-2.102, 2.052, -10.437], [-6.226, 6.254, -10.358], [-2.104, 6.258, -10.353], [-2.088, 10.427, -10.472], [-2.083, 8.404, -8.979], [2.077, 4.196, -8.911], [-6.256, 4.111, -8.987], [-2.086, 4.132, -8.924], [2.085, 8.35, -8.902], [-0.063, 8.35, -7.373], [-4.238, 4.178, -7.374], [-4.112, 8.342, -7.374], [0.061, -0.003, -7.379], [-0.007, 4.171, -7.334], [-4.176, 2.089, -5.94], [-4.173, 6.257, -5.939], [-4.171, 10.431, -5.946], [0.0, 2.074, -5.932], [0.003, 6.269, -5.932], [2.087, 6.262, -4.428], [-2.087, 2.087, -4.428], [-2.087, 6.262, -4.428], [-2.087, 10.436, -4.428], [-6.262, 6.262, -4.428], [2.087, 8.349, -2.952], [-2.087, 4.174, -2.952], [-2.087, 8.349, -2.952], [-6.262, 4.174, -2.952], [2.087, 4.174, -2.952], [-4.174, 8.349, -1.476], [0.0, 0.0, -1.476], [0.0, 4.174, -1.476], [0.0, 8.349, -1.476], [-4.174, 4.174, -1.476], [-4.174, 10.436, 0.0], [0.0, 2.087, 0.0], [0.0, 6.262, 0.0], [-4.174, 2.087, 0.0], [-4.174, 6.262, 0.0], [-2.087, 6.262, 1.476], [-2.087, 10.436, 1.476], [-6.262, 6.262, 1.476], [2.087, 6.262, 1.476], [-2.087, 2.087, 1.476], [-2.087, 8.349, 2.952], [-6.262, 4.174, 2.952], [2.087, 4.174, 2.952], [2.087, 8.349, 2.952], [-2.087, 4.174, 2.952], [0.0, 4.174, 4.428], [0.0, 8.349, 4.428], [-4.174, 4.174, 4.428], [-4.174, 8.349, 4.428], [0.0, 0.0, 4.428], [0.008, 6.26, 5.93], [-4.164, 2.087, 5.94], [-4.179, 6.262, 5.947], [-4.187, 10.43, 5.938], [-0.005, 2.089, 5.932], [-6.275, 6.327, 7.371], [2.081, 6.192, 7.384], [-2.08, 2.152, 7.378], [-2.076, 6.215, 7.357], [-2.091, 10.426, 7.34], [-2.037, 8.334, 8.921], [2.113, 8.344, 8.894], [-6.327, 4.172, 8.912], [1.984, 4.166, 8.994], [-2.008, 4.204, 8.973], [-4.193, 8.26, 10.33], [-4.171, 4.213, 10.305], [-0.04, 4.224, 10.507], [0.062, 8.332, 10.432], [4.137, 8.247, 10.477], [-2.062, 10.428, 10.569], [-1.971, 2.218, 10.525], [-6.426, 6.327, 10.617], [-1.989, 6.162, 10.683], [2.033, 6.085, 10.691], [-4.106, 10.259, 11.98], [-4.104, 2.154, 11.943], [-4.23, 6.236, 11.942], [-0.088, 1.904, 12.155], [0.061, 6.436, 12.116], [1.899, 8.923, 12.873], [0.451, 4.238, 13.152], [-1.954, 9.824, 13.344], [-2.156, 6.272, 13.364], [-8.113, 3.865, 13.508], [-6.281, 6.327, 13.376], [2.244, 6.138, 13.571], [-2.167, 3.476, 13.422], [0.075, 7.522, 14.372], [2.387, 8.083, 15.211], [1.74, 3.772, 15.225], [-3.89, 10.959, 15.891], [-2.034, 8.342, 15.991], [1.102, 10.186, 15.448], [1.645, 5.98, 16.264], [-4.423, 8.146, 13.748], [-4.937, 3.985, 13.43], [-0.65, 4.458, 15.777], [-0.282, 1.853, 14.823], [3.21, 8.898, 17.362], [-4.588, 8.066, 16.703], [-1.274, 10.991, 16.534], [-1.93, 6.302, 17.626], [1.077, 3.665, 17.912], [-6.234, 5.638, 16.264], [-4.479, 6.18, 18.825], [-3.478, 4.834, 15.763], [0.634, 8.301, 17.302], [0.195, 6.493, 19.196], [-4.82, 10.562, 18.94], [-2.316, 6.526, 20.891], [-2.293, 3.66, 18.326], [-0.273, 1.718, 19.542], [-6.377, 6.085, 21.095], [-6.336, 3.845, 18.746]]}, "structure_relaxed_in_r2scan": {"lattice_angstrom": [[4.174, 8.349, 0.0], [-8.349, 4.174, 0.0], [-0.316, -0.015, 34.589]], "species": ["In", "P", "Li", "Li", "Li", "Li", "Li", "Li", "Li", "Li", "Li", "P", "P", "P", "P", "P", "Li", "Li", "Li", "Li", "Li", "In", "In", "In", "In", "Li", "P", "P", "P", "P", "P", "In", "In", "In", "In", "In", "P", "P", "P", "P", "P", "In", "In", "In", "In", "In", "P", "P", "P", "P", "P", "In", "In", "In", "In", "In", "P", "P", "P", "P", "P", "In", "In", "In", "In", "In", "P", "P", "P", "P", "P", "In", "In", "In", "In", "In", "P", "P", "P", "P", "P", "In", "In", "In", "In", "In", "P", "P", "P", "P", "P", "In", "In", "Li", "In", "In", "Li", "Li", "Li", "Li", "Li", "P", "P", "P", "P", "P", "Li", "Li", "Li", "Li", "Li", "Li", "Li", "In", "Li", "P", "P", "Li", "Li", "Li", "Li", "Li", "Li", "Li", "Li", "Li", "Li", "Li", "Li", "Li", "Li", "Li", "Li", "Li", "Li", "Li", "Li", "Li", "Li", "Li", "Li"], "cartesian_positions_angstrom": [[-2.319, 8.621, -15.687], [2.152, 8.437, -15.132], [-3.858, 1.753, -15.746], [-4.321, 12.436, -13.322], [0.06, 8.433, -13.458], [2.097, 6.42, -13.434], [-4.222, 8.384, -13.444], [-3.971, 4.129, -13.386], [-0.044, 4.178, -13.427], [-2.126, 1.991, -13.466], [-2.091, 10.368, -13.336], [-4.126, 2.09, -11.977], [-4.236, 10.419, -11.976], [0.082, 2.075, -12.003], [-0.05, 6.257, -11.976], [-4.148, 6.252, -11.895], [-0.138, 8.413, -10.673], [-4.021, 12.446, -10.645], [-4.29, 4.082, -10.64], [-4.05, 8.424, -10.654], [0.014, 4.159, -10.657], [2.086, 6.291, -10.463], [-2.071, 2.039, -10.496], [-6.226, 6.259, -10.346], [-2.092, 6.253, -10.339], [-2.083, 10.433, -10.479], [-2.084, 8.423, -8.951], [2.075, 4.211, -8.882], [-6.259, 4.092, -8.948], [-2.076, 4.116, -8.895], [2.09, 8.349, -8.886], [-0.044, 8.351, -7.394], [-4.222, 4.175, -7.388], [-4.118, 8.344, -7.389], [0.047, -0.006, -7.393], [-0.002, 4.168, -7.341], [-4.175, 2.086, -5.912], [-4.174, 6.262, -5.913], [-4.173, 10.433, -5.914], [0.0, 2.069, -5.902], [-0.002, 6.271, -5.906], [2.087, 6.262, -4.428], [-2.087, 2.087, -4.428], [-2.087, 6.262, -4.428], [-2.087, 10.436, -4.428], [-6.262, 6.262, -4.428], [2.087, 8.349, -2.952], [-2.087, 4.174, -2.952], [-2.087, 8.349, -2.952], [-6.262, 4.174, -2.952], [2.087, 4.174, -2.952], [-4.174, 8.349, -1.476], [0.0, 0.0, -1.476], [0.0, 4.174, -1.476], [0.0, 8.349, -1.476], [-4.174, 4.174, -1.476], [-4.174, 10.436, 0.0], [0.0, 2.087, 0.0], [0.0, 6.262, 0.0], [-4.174, 2.087, 0.0], [-4.174, 6.262, 0.0], [-2.087, 6.262, 1.476], [-2.087, 10.436, 1.476], [-6.262, 6.262, 1.476], [2.087, 6.262, 1.476], [-2.087, 2.087, 1.476], [-2.087, 8.349, 2.952], [-6.262, 4.174, 2.952], [2.087, 4.174, 2.952], [2.087, 8.349, 2.952], [-2.087, 4.174, 2.952], [0.0, 4.174, 4.428], [0.0, 8.349, 4.428], [-4.174, 4.174, 4.428], [-4.174, 8.349, 4.428], [0.0, 0.0, 4.428], [0.016, 6.249, 5.91], [-4.158, 2.08, 5.908], [-4.177, 6.251, 5.914], [-4.193, 10.42, 5.911], [-0.011, 2.081, 5.909], [-6.273, 6.276, 7.374], [2.089, 6.156, 7.413], [-2.086, 2.075, 7.404], [-2.076, 6.151, 7.361], [-2.086, 10.37, 7.337], [-2.028, 8.26, 8.873], [2.078, 8.28, 8.906], [-6.336, 4.124, 8.862], [1.991, 4.102, 8.972], [-1.979, 4.138, 8.94], [-4.163, 8.186, 10.316], [-4.183, 4.126, 10.27], [0.003, 4.097, 10.579], [0.023, 8.21, 10.508], [4.133, 8.24, 10.489], [-2.079, 10.335, 10.528], [-1.998, 2.214, 10.598], [-6.388, 6.257, 10.654], [-1.996, 6.036, 10.69], [2.024, 6.001, 10.701], [-4.107, 10.232, 11.906], [-4.183, 2.042, 11.811], [-4.194, 6.149, 11.918], [-0.056, 1.894, 12.07], [0.01, 6.212, 12.066], [1.947, 9.356, 12.925], [0.051, 4.209, 13.588], [-1.938, 10.08, 13.363], [-2.148, 6.15, 13.414], [-8.194, 3.88, 13.479], [-6.296, 6.152, 13.359], [2.178, 6.134, 13.455], [-2.414, 4.166, 15.638], [-0.054, 7.443, 14.326], [2.286, 8.121, 15.07], [2.077, 3.705, 15.134], [-3.912, 11.557, 16.089], [-2.001, 9.296, 16.244], [0.718, 10.001, 15.156], [1.903, 5.952, 16.084], [-4.254, 8.353, 13.686], [-4.041, 3.932, 13.376], [0.096, 4.128, 16.568], [-0.566, 1.954, 14.768], [2.733, 9.483, 17.173], [-4.53, 8.339, 16.817], [-0.86, 11.944, 16.284], [-1.906, 6.614, 16.776], [1.787, 3.789, 18.77], [-6.735, 5.935, 16.599], [-4.149, 5.842, 18.553], [-4.347, 6.182, 15.271], [0.694, 8.048, 17.152], [-0.051, 6.482, 19.075], [-4.959, 10.707, 18.888], [-2.459, 6.412, 20.989], [-2.033, 3.96, 18.475], [-0.271, 1.672, 19.373], [-6.393, 6.022, 21.112], [-6.5, 3.668, 18.747]]}}, {"contact_face": "(110)", "contact_strains_percent": [6.4, -4.1], "area_angstrom2": 69.7, "formula": "In31Li42P38", "electron_barrier_eV": -0.46, "hole_barrier_eV": 1.8, "interface_energy_J_per_m2": -2.29, "rough_electron_barriers_at_the_semiconductors_upper_and_lower_faces_from_the_field_in_its_middle_eV": [-0.2, -0.72], "depth_of_the_deepest_atom_whose_bonding_differs_from_the_bulks_angstrom": 4.4, "k_mesh": [4, 2, 1], "largest_force_eV_per_angstrom": 0.036, "relaxation_settled": true, "thickest_mixed_layer_angstrom": 5.3, "contact_atoms": 42, "contact_atoms_over_3.6_angstrom_from_the_semiconductors": 0, "structure_from_the_learned_potential": {"lattice_angstrom": [[4.174, 4.174, 0.0], [-8.349, 8.349, 0.0], [2.192, -2.235, 34.052]], "species": ["P", "Li", "Li", "Li", "Li", "Li", "Li", "Li", "P", "P", "P", "P", "Li", "Li", "Li", "Li", "In", "In", "Li", "In", "P", "P", "P", "P", "In", "In", "In", "In", "P", "P", "P", "P", "In", "In", "In", "In", "P", "P", "P", "P", "In", "In", "In", "In", "P", "P", "P", "P", "In", "In", "In", "In", "P", "P", "P", "P", "In", "In", "In", "In", "P", "P", "P", "P", "In", "In", "In", "In", "P", "P", "P", "P", "Li", "Li", "In", "Li", "Li", "In", "Li", "Li", "P", "P", "P", "Li", "In", "P", "Li", "Li", "Li", "Li", "Li", "Li", "Li", "In", "P", "Li", "Li", "Li", "Li", "Li", "Li", "Li", "Li", "Li", "Li", "Li", "Li", "Li", "Li", "Li", "Li"], "cartesian_positions_angstrom": [[-6.319, 8.256, -14.999], [1.961, 6.126, -13.417], [-6.099, 10.223, -13.39], [-8.33, 8.212, -13.334], [-0.138, 4.242, -13.343], [-4.209, 8.385, -13.393], [0.082, 8.365, -13.335], [-6.264, 6.724, -12.967], [-0.009, 2.084, -12.048], [-4.202, 10.412, -11.912], [-4.077, 6.256, -12.031], [-0.024, 6.27, -11.933], [-8.232, 8.282, -10.584], [-0.0, 4.156, -10.578], [-4.169, 8.316, -10.6], [-0.146, 8.435, -10.597], [-2.135, 6.273, -10.364], [-2.091, 2.087, -10.432], [-2.102, 10.408, -10.368], [-6.226, 10.409, -10.368], [-6.256, 8.294, -8.96], [-2.09, 4.15, -8.908], [2.094, 4.189, -8.914], [-2.096, 8.386, -8.95], [4.256, 4.166, -7.37], [-0.001, 4.179, -7.34], [-0.082, 8.342, -7.368], [-4.177, 8.352, -7.402], [-0.001, 2.077, -5.928], [0.006, 6.265, -5.918], [-4.176, 6.264, -5.938], [-4.174, 10.429, -5.932], [-2.087, 10.436, -4.428], [-6.262, 10.436, -4.428], [2.087, 6.262, -4.428], [-2.087, 6.262, -4.428], [-6.262, 8.349, -2.952], [2.087, 4.174, -2.952], [-2.087, 4.174, -2.952], [-2.087, 8.349, -2.952], [0.0, 8.349, -1.476], [-4.174, 8.349, -1.476], [4.174, 4.174, -1.476], [0.0, 4.174, -1.476], [-4.174, 6.262, 0.0], [-4.174, 10.436, 0.0], [0.0, 2.087, 0.0], [0.0, 6.262, 0.0], [2.087, 6.262, 1.476], [-2.087, 6.262, 1.476], [-2.087, 10.436, 1.476], [2.087, 2.087, 1.476], [-2.087, 4.174, 2.952], [-2.087, 8.349, 2.952], [-6.262, 8.349, 2.952], [2.087, 4.174, 2.952], [4.174, 4.174, 4.428], [0.0, 4.174, 4.428], [0.0, 8.349, 4.428], [-4.174, 8.349, 4.428], [-0.023, 2.09, 5.93], [0.054, 6.268, 5.917], [-4.145, 6.261, 5.914], [-4.235, 10.429, 5.918], [-2.106, 10.507, 7.26], [2.035, 2.224, 7.419], [2.102, 6.18, 7.461], [-2.033, 6.132, 7.322], [-6.432, 8.344, 8.892], [-1.93, 4.16, 8.991], [-2.019, 8.342, 8.794], [2.023, 4.195, 9.051], [-4.278, 12.406, 10.301], [0.063, 4.388, 10.512], [-4.234, 8.346, 10.079], [1.917, 2.115, 10.458], [2.244, 6.195, 10.668], [-4.064, 4.211, 10.313], [-1.941, 6.29, 10.437], [-6.272, 6.197, 10.317], [-4.273, 10.349, 11.781], [0.118, 6.499, 12.038], [-4.215, 6.377, 11.823], [2.717, 3.637, 12.996], [0.298, 1.745, 12.989], [-5.493, 9.474, 13.542], [-2.044, 6.076, 13.001], [-3.087, 8.572, 12.767], [-6.509, 7.542, 12.491], [-2.153, 2.733, 13.75], [-0.02, 4.606, 13.675], [-4.126, 4.394, 13.451], [1.525, 2.725, 15.345], [-0.907, 0.764, 15.549], [-2.198, 5.192, 15.191], [-4.661, 6.87, 14.322], [-3.836, 10.27, 15.169], [1.632, 4.77, 17.918], [0.226, 5.998, 15.909], [-2.123, 7.645, 15.513], [1.858, 0.111, 15.938], [-1.28, 3.368, 16.502], [-4.167, 5.149, 16.569], [-4.788, 11.021, 17.815], [-6.016, 8.101, 19.165], [4.494, 5.804, 18.049], [0.528, 7.678, 18.637], [-2.091, 9.938, 17.78], [0.034, 4.142, 20.431], [-1.878, 5.893, 17.772], [-3.987, 7.938, 17.566]]}, "structure_relaxed_in_r2scan": {"lattice_angstrom": [[4.174, 4.174, 0.0], [-8.349, 8.349, 0.0], [2.283, -2.288, 34.133]], "species": ["P", "Li", "Li", "Li", "Li", "Li", "Li", "Li", "P", "P", "P", "P", "Li", "Li", "Li", "Li", "In", "In", "Li", "In", "P", "P", "P", "P", "In", "In", "In", "In", "P", "P", "P", "P", "In", "In", "In", "In", "P", "P", "P", "P", "In", "In", "In", "In", "P", "P", "P", "P", "In", "In", "In", "In", "P", "P", "P", "P", "In", "In", "In", "In", "P", "P", "P", "P", "In", "In", "In", "In", "P", "P", "P", "P", "Li", "Li", "In", "Li", "Li", "In", "Li", "Li", "P", "P", "P", "Li", "In", "P", "Li", "Li", "Li", "Li", "Li", "Li", "Li", "In", "P", "Li", "Li", "Li", "Li", "Li", "Li", "Li", "Li", "Li", "Li", "Li", "Li", "Li", "Li", "Li", "Li"], "cartesian_positions_angstrom": [[-6.396, 8.259, -14.968], [1.915, 6.231, -13.5], [-6.109, 10.251, -13.439], [-8.414, 8.231, -13.338], [-0.075, 4.236, -13.378], [-4.193, 8.375, -13.442], [0.018, 8.38, -13.398], [-6.26, 6.698, -13.014], [-0.018, 2.095, -12.001], [-4.205, 10.403, -11.9], [-4.086, 6.258, -11.996], [-0.025, 6.272, -11.908], [-8.221, 8.282, -10.613], [-0.001, 4.166, -10.603], [-4.177, 8.315, -10.638], [-0.148, 8.428, -10.634], [-2.132, 6.27, -10.372], [-2.092, 2.087, -10.43], [-2.094, 10.405, -10.38], [-6.238, 10.414, -10.384], [-6.25, 8.279, -8.948], [-2.085, 4.152, -8.874], [2.099, 4.185, -8.882], [-2.092, 8.396, -8.933], [4.258, 4.168, -7.381], [0.007, 4.174, -7.343], [-0.072, 8.338, -7.376], [-4.175, 8.348, -7.414], [-0.001, 2.077, -5.909], [0.004, 6.262, -5.901], [-4.174, 6.262, -5.921], [-4.173, 10.428, -5.917], [-2.087, 10.436, -4.428], [-6.262, 10.436, -4.428], [2.087, 6.262, -4.428], [-2.087, 6.262, -4.428], [-6.262, 8.349, -2.952], [2.087, 4.174, -2.952], [-2.087, 4.174, -2.952], [-2.087, 8.349, -2.952], [0.0, 8.349, -1.476], [-4.174, 8.349, -1.476], [4.174, 4.174, -1.476], [0.0, 4.174, -1.476], [-4.174, 6.262, 0.0], [-4.174, 10.436, 0.0], [0.0, 2.087, 0.0], [0.0, 6.262, 0.0], [2.087, 6.262, 1.476], [-2.087, 6.262, 1.476], [-2.087, 10.436, 1.476], [2.087, 2.087, 1.476], [-2.087, 4.174, 2.952], [-2.087, 8.349, 2.952], [-6.262, 8.349, 2.952], [2.087, 4.174, 2.952], [4.174, 4.174, 4.428], [0.0, 4.174, 4.428], [0.0, 8.349, 4.428], [-4.174, 8.349, 4.428], [-0.02, 2.09, 5.91], [0.055, 6.264, 5.899], [-4.136, 6.26, 5.888], [-4.226, 10.43, 5.89], [-2.096, 10.504, 7.259], [2.049, 2.207, 7.423], [2.104, 6.185, 7.473], [-2.029, 6.143, 7.336], [-6.426, 8.333, 8.845], [-1.907, 4.161, 8.972], [-2.008, 8.354, 8.769], [2.055, 4.188, 9.028], [-4.243, 12.446, 10.353], [0.092, 4.366, 10.537], [-4.227, 8.33, 10.069], [1.902, 2.105, 10.457], [2.297, 6.16, 10.712], [-4.052, 4.227, 10.322], [-1.909, 6.286, 10.445], [-6.289, 6.249, 10.375], [-4.288, 10.34, 11.694], [0.152, 6.497, 12.011], [-4.186, 6.394, 11.776], [2.729, 3.66, 13.005], [0.302, 1.77, 12.852], [-5.407, 9.506, 13.496], [-2.019, 6.197, 13.021], [-2.947, 8.738, 12.803], [-6.644, 7.519, 12.739], [-2.162, 2.74, 13.756], [-0.031, 4.594, 13.662], [-4.174, 4.418, 13.472], [1.503, 2.709, 15.286], [-0.907, 0.819, 15.618], [-2.255, 5.225, 15.132], [-4.513, 6.987, 14.269], [-3.862, 10.174, 15.327], [1.604, 4.853, 17.905], [0.109, 6.068, 15.895], [-2.136, 7.658, 15.566], [1.856, 0.033, 16.048], [-1.382, 3.394, 16.447], [-4.268, 5.264, 16.466], [-4.807, 11.003, 17.931], [-6.016, 8.07, 19.202], [4.57, 5.81, 18.084], [0.224, 7.727, 18.538], [-2.087, 9.794, 17.991], [0.114, 3.993, 20.478], [-1.98, 5.871, 17.781], [-3.979, 7.892, 17.702]]}}], "notes_on_the_results": {"notes": ["in cells 1, 2, 3 and 4 the two interfaces together are rich in the semiconductor's anions, as the search could choose among a face's endings and add atoms; a real contact with fewer to draw on could have another barrier", "in cells 1, 2 and 4 none of the contact's atoms is clear of the semiconductor's, so the Fermi level is the reacted layer's, which needn't be a metal", "the chemical potentials given are in the middle of the range that the two crystals allow; the search could add or remove atoms at those, as if from a reservoir, and the interface energy includes what that gained; had the two crystals been their only source, with pure elements left over, the same cells would give about −2.1 J/m², or less if those elements reacted in turn", "at electron barriers under 0.09 eV the Fermi level is inside r²SCAN's own conduction band, whose electrons may hold the barrier up", "in all of its cells the two crystals have mixed, so the interface isn't abrupt: the barrier there is that of the mixed layer found, and not of the contact's own crystal and face, and the interface energy includes the heat of that reaction, as far as this thin cell and short search let it go", "in cells 1, 2, 3 and 4 the thin contact has sheared, changed its structure or lost its order, as most atoms in its middle have left its crystal's sites, and the interface energy includes what that gained"]}, "run_times": ["structure search with the learned potential PET-MAD, 6 runs (83 to 141 atoms): 393 to 941 s each on 16 vCPUs (AMD EPYC, Intel Xeon).", "r²SCAN relaxation in our DFT code, 4 runs (83 to 141 atoms): 68 to 540 s each on 16 vCPUs (AMD EPYC, Intel Xeon).", "r²SCAN single point in our DFT code (83 atoms): 125 s on 16 vCPUs (AMD EPYC).", "r²SCAN single point in our DFT code, 3 runs (111 to 141 atoms): 40 to 189 s each on 16 vCPUs (AMD EPYC, Intel Xeon)."]}